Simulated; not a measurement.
{"formula": "LuNi", "space_group": "Pnma", "property": "orbital make-up of the electronic states", "method": {"name": "r²SCAN, with Löwdin's projections of the states", "program": "our DFT code", "known_error": "In our tests on 61 crystals, our DFT code and VASP agreed within 0.05 eV on a centre and 1 point on a share nine times in ten, but another choice of orbitals often changes a share by 10 to 60% of itself, and typically moves a centre by 0.1 eV, or by 0.3 for an early metal's d and 0.7 for a metal's p."}, "notes": ["Our DFT code projects the states on free atoms' orbitals, made orthogonal by Löwdin's method, and our own script averages over energy, so counts and shares are approximate.", "A shell's centre is the mean energy of the middle 80% of its filled states, over all its element's atoms, and its marks are the means around their 10% and 90% points. Its count includes its share of the bonds, so a formally empty shell has one too.", "Energies are from the Fermi level, and states are counted down to −12 eV, or −17 for Lu 5d. A shell may have gaps between its marks, so its centre is a mean and needn't be a level. Weight in a distant band can pull a mark far out, and the centre too.", "Densities of states are of both spins, and are converged to about 5%, except beside narrow peaks and in dips. Those at the Fermi level are averaged over about 0.1 eV, so beside a steep edge they take in its tail.", "The rest of the states lies in shells that aren't named, such as most elements' outer s, or in no orbital, as between the atoms. Most metals' empty p shells aren't projected on, so their neighbours' counts and shares take in part of that weight.", "The d shell of Lu is wide enough to take in part of the neighbours' states, so its weight in the filled states and at the Fermi level can be too high.", "r²SCAN puts Lu's filled 4f levels too high, so their centre is too shallow.", "These states are calculated without spin–orbit coupling, which would split Lu 4f."], "values": {"filled_shells": {"Lu 5d": {"electrons_per_atom": 2.2, "centre_eV": -2.29, "lower_mark_eV": -4.1, "upper_mark_eV": -0.4}, "Lu 4f": {"electrons_per_atom": 14.0, "centre_eV": -4.7, "lower_mark_eV": -4.8, "upper_mark_eV": -4.6}, "Ni 3d": {"electrons_per_atom": 8.9, "centre_eV": -1.95, "lower_mark_eV": -2.9, "upper_mark_eV": -1.1}}, "states_at_the_fermi_level_per_eV_per_atom": 0.58, "mean_states_per_eV_per_atom_in_ranges_from_the_fermi_level": {"−1.5 to 0 eV": 1.32, "−0.3 to 0 eV": 0.58, "0 to 0.3 eV": 0.63, "0 to 1.5 eV": 0.81}, "shares_at_the_fermi_level_percent": {"Lu 5d": 52, "Ni 3d": 26, "the rest": 22}, "states_at_the_fermi_level_per_eV_per_atom_of_its_element": {"Lu 5d": 0.6, "Lu 4f": 0.003, "Ni 3d": 0.3}}, "structure": {"cell": {"a": 6.919, "b": 4.011, "c": 5.31}, "sites": [["Lu", "4c", 0.1795, 0.25, 0.1317], ["Ni", "4c", 0.0361, 0.25, 0.6252]], "relaxed_in": "r²SCAN", "starting_structure": "a calculated one from the Materials Project"}, "ground_state": {"method": "r²SCAN", "program": "our DFT code", "energy_above_hull_meV_per_atom": 0, "magnetic_order": "none"}, "notes_on_the_results": {"notes": ["Within 1.5 eV of the Fermi level the density of states, per eV and atom and averaged over about 0.1 eV, is highest (3.58) at −1.30 eV. It stays above half of that from −1.68 to −1.07 eV, which reaches beyond those 1.5 eV. Within 1.5 eV of the Fermi level it is lowest (0.43) at −0.85 eV."]}, "run_times": {"this_property": ["Our DFT code, r²SCAN single point with density of states (8 atoms, 315 k-points, 2,080-point k-mesh for the density of states): 38 s on 16 vCPUs (AMD EPYC)."]}}